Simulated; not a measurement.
{"formula": "TaNiRuPt", "space_group": "Pmmm", "property": "Mössbauer parameters", "of": {"nucleus": "99Ru"}, "method": {"name": "r²SCAN", "program": "dft", "known_error": "In our tests its isomer shifts missed 11 measured ones by 0.06 mm/s on average, of a range of 1.9."}, "notes": ["The parameters are for atoms at rest. Velocities are for the γ ray of 89.4 keV. The coupling is eQVzz, for the excited level's tabulated quadrupole moment Q of +231 mb (Stone, IAEA, INDC(NDS)-0833, 2021).", "The hyperfine field rests on the calculated magnetic order, leaves out its orbital and dipolar parts, which can be as large, and isn't given as a value. In our tests on two oxides, with parallel spins, it was 0.9 and 2.9 times the measured one.", "The isomer shift is against Ru metal, from the density at the nucleus by a straight line that is fitted to the measured shifts of 11 sites. Four of those are complex ions, which we calculated in salts of our own choice. We haven't compared this nucleus's calculated couplings with measured ones.", "Spin–orbit coupling is left out, which can move the gradients at and beside Ta and Pt. In our tests it moved some heavy elements' by next to nothing, and Bi's in Bi₂Se₃ by over half.", "The gradients are those of the magnetic state, whose order, uneven filling of the orbitals or slight distortion can give a site a gradient or an asymmetry that the structure's symmetry forbids.", "Where the asymmetry is near 1, the signs and Vzz's axis say little."], "caution": "The crystal's structure or ground state is in some doubt; see the notes after the results.", "structure": {"cell": {"a": 3.709, "b": 3.775, "c": 4.02}, "sites": [["Ta", "1a", 0, 0, 0], ["Ni", "1g", 0, 0.5, 0.5], ["Ru", "1f", 0.5, 0.5, 0], ["Pt", "1d", 0.5, 0, 0.5]], "relaxed_in": "r²SCAN", "starting_structure": "a calculated one from the Alexandria database"}, "values": {"sites": {"Ru": {"isomer_shift_mm_per_s": -0.15, "quadrupole_coupling_mm_per_s": -0.42, "Vzz_1e21_V_per_m2": -5.37, "asymmetry": 0.92, "Vzz_axis": "along c", "contact_hyperfine_field_T": null}}}, "ground_state": {"method": "r²SCAN", "program": "dft", "energy_above_hull_meV_per_atom": 12, "magnetic_order": "ferromagnetic"}, "notes_on_the_results": {"notes": ["At Ru the calculation gives a contact hyperfine field of −10.1 T, counted as positive along the crystal's net spin moment.", "By Löwdin's projections, Ru's d orbitals hold 7.44 electrons, and dxy + dx²−y² − (dxz + dyz)/2 − dz² is +0.04, with z along the axis of Vzz. These counts move charge from anions to cations, so they compare only between sites with like neighbours, and to about 0.03 electron. A positive imbalance makes Vzz more positive, but uneven p orbitals, which aren't counted, often outweigh it.", "The remaining notes are on the crystal's structure and ground state.", "DFT often gives a metal weak moments that the real one lacks, so this one's may not be real."]}, "run_times": {"this_property": ["r²SCAN single point with electric field gradients, 2 runs (4 atoms, spin-polarised): 59 s (6,600 k-points) and 2.6 min (17,556 k-points) on 16 vCPUs (AMD EPYC).", "r²SCAN single point (4 atoms, 4,050 k-points, spin-polarised): 46 s on 16 vCPUs (AMD EPYC).", "Together these used 69 vCPU-minutes."]}}